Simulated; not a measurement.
{"formula": "Sr2MgAu4Al3", "space_group": "P-4m2", "property": "electric field gradients and quadrupole couplings", "method": {"name": "r²SCAN", "program": "dft", "known_error": "These runs use's own PAW data, which differ from the ground state's."}, "notes": ["The gradients are for atoms at rest. Vzz is the tensor's principal value of largest size. A coupling is the size of eQVzz/h, for the isotope's tabulated quadrupole moment Q (Stone, IAEA, INDC(NDS)-0833, 2021). A site's number counts its element's sites in the structure's order.", "Spin–orbit coupling is left out, which can move the gradients at and beside Au. In our tests it moved some heavy elements' by next to nothing, and Bi's in Bi₂Se₃ by over half.", "At Sr, Mg, Al1 and Al2, a coarser mesh of k-points may change the gradient by up to a quarter, or by 0.04 × 10²¹ V/m² where it is small."], "values": {"sites": {"Sr": {"Vzz_1e21_V_per_m2": 1.78, "asymmetry": 0.55, "isotope": "87Sr", "quadrupole_coupling_size_MHz": 13.2, "highest_NQR_line_MHz": 2.14}, "Mg": {"Vzz_1e21_V_per_m2": 1.21, "asymmetry": 0.0, "isotope": "25Mg", "quadrupole_coupling_size_MHz": 5.83, "highest_NQR_line_MHz": 1.75}, "Au1": {"Vzz_1e21_V_per_m2": 7.19, "asymmetry": 0.0, "Vzz_axis": "along c", "isotope": "197Au", "quadrupole_coupling_size_MHz": 95.1, "highest_NQR_line_MHz": 47.5}, "Au2": {"Vzz_1e21_V_per_m2": 5.62, "asymmetry": 0.0, "Vzz_axis": "along c", "isotope": "197Au", "quadrupole_coupling_size_MHz": 74.3, "highest_NQR_line_MHz": 37.2}, "Au3": {"Vzz_1e21_V_per_m2": 18.4, "asymmetry": 0.38, "Vzz_axis": "at right angles to c", "isotope": "197Au", "quadrupole_coupling_size_MHz": 243, "highest_NQR_line_MHz": 124}, "Al1": {"Vzz_1e21_V_per_m2": 0.23, "asymmetry": 0.0, "isotope": "27Al", "quadrupole_coupling_size_MHz": 0.832, "highest_NQR_line_MHz": 0.25}, "Al2": {"Vzz_1e21_V_per_m2": -0.34, "asymmetry": 0.07, "isotope": "27Al", "quadrupole_coupling_size_MHz": 1.19, "highest_NQR_line_MHz": 0.358}}}, "structure": {"cell": {"a": 4.567, "c": 10.482}, "sites": [["Sr", "2g", 0, 0.5, 0.2577], ["Mg", "1a", 0, 0, 0], ["Au", "1c", 0.5, 0.5, 0.5], ["Au", "1d", 0, 0, 0.5], ["Au", "2g", 0, 0.5, 0.8645], ["Al", "1b", 0.5, 0.5, 0], ["Al", "2g", 0, 0.5, 0.6205]], "relaxed_in": "r²SCAN", "starting_structure": "a calculated one from the Alexandria database"}, "ground_state": {"method": "r²SCAN", "program": "dft", "energy_above_hull_meV_per_atom": 12, "magnetic_order": "none"}, "notes_on_the_results": {"notes": ["By Löwdin's projections in the DFT code, Au1's d orbitals hold 9.62 electrons, and dxy + dx²−y² − (dxz + dyz)/2 − dz² is −0.01, with z along the axis of Vzz; Au2's d orbitals hold 9.62 electrons, and dxy + dx²−y² − (dxz + dyz)/2 − dz² is −0.01, with z along the axis of Vzz; Au3's d orbitals hold 9.65 electrons, and dxy + dx²−y² − (dxz + dyz)/2 − dz² is −0.05, with z along the axis of Vzz. These counts move charge from anions to cations, so they compare only between sites with like neighbours, and to about 0.03 electron. A positive imbalance makes Vzz more positive, but uneven p orbitals, which aren't counted, often outweigh it.", "The gradient at Au1, Au2 and Au3 is less sure than the known error says. Those of linear gold(I) were 11 to 38% too small, and those of square-planar gold(III) up to 1.9 mm/s off, most of all where the measured one is near zero."]}, "run_times": {"this_property": ["r²SCAN single point with electric field gradients (10 atoms, 1,800 k-points): 2.3 min on 4 vCPUs (Intel Xeon).", "r²SCAN single point with electric field gradients on a coarser k-mesh as a check (10 atoms, 864 k-points): 36 s on 4 vCPUs (Intel Xeon).", "r²SCAN single point (10 atoms, 384 k-points): 35 s on 4 vCPUs (AMD EPYC).", "Together these used 14 vCPU-minutes."]}}